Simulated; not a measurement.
{"formula": "BaSrBi", "space_group": "P4/nmm", "property": "altermagnetism and spin splitting", "method": {"name": "r²SCAN+rVV10", "program": "dft", "known_error": "Its classing of a given order agreed with a second analysis for all 137 antiferromagnets in our tests, so it is as sure as the calculated order and structure."}, "notes": ["These values belong to the calculated collinear order, which may well not be the real one, and another order would have others.", "The values leave out spin–orbit coupling."], "caution": "The crystal's structure or ground state is in some doubt; see the notes after the results.", "values": {"is_altermagnet": false, "largest_spin_moment_within_a_sphere_μB": 0.2}, "structure": {"origin_choice": 2, "cell": {"a": 5.136, "c": 9.525}, "sites": [["Ba", "2c", 0.25, 0.25, 0.3544], ["Sr", "2a", 0.75, 0.25, 0], ["Bi", "2c", 0.25, 0.25, 0.7406]], "relaxed_in": "r²SCAN+rVV10", "starting_structure": "a calculated one from the Alexandria database"}, "ground_state": {"method": "r²SCAN+rVV10", "program": "dft", "energy_above_hull_meV_per_atom": 45, "magnetic_order": "antiferromagnetic"}, "notes_on_the_results": {"notes": ["In the calculated order, spins are parallel out to 8.12 Å, and opposed in all of the Sr–Sr pairs at 9.53 Å and in all at 10.19 Å. The real crystal's pattern can be another.", "It isn't an altermagnet, since a translation takes one spin's atoms to the other's, which makes the two spins' bands the same at every k-point. None of the orders that were searched is one.", "The remaining notes are on the crystal's structure and ground state.", "The crystal lies 45 meV per atom above another structure of this formula, one from our own calculations in space group I4/mmm.", "DFT often gives a metal weak moments that the real one lacks, so this one's may not be real.", "The ground state's bands, in r²SCAN+rVV10, touch or overlap only slightly, and that functional can close a real gap.", "Spin–orbit coupling takes the ground state's density of states at the Fermi level from 0.04 to 0.13 per eV per atom."]}}